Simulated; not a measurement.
{"formula": "LaCuGe3", "space_group": "Cmmm", "property": "electric field gradients and quadrupole couplings", "method": {"name": "r²SCAN", "program": "dft", "known_error": "In our tests on 74 crystals, 83 quadrupole couplings of various elements lay typically 10% from the measured ones, and within 25% four times in five, though small ones can be far off."}, "notes": ["The gradients are for atoms at rest. Vzz is the tensor's principal value of largest size. A coupling is the size of eQVzz/h, for the isotope's tabulated quadrupole moment Q (Stone, IAEA, INDC(NDS)-0833, 2021). A site's number counts its element's sites in the structure's order."], "caution": "Some of these results are doubtful; see the notes after them.", "structure": {"cell": {"a": 4.254, "b": 21.775, "c": 4.35}, "sites": [["La", "4i", 0, 0.1666, 0], ["Cu", "4j", 0, 0.3911, 0.5], ["Ge", "4i", 0, 0.4438, 0], ["Ge", "4j", 0, 0.0559, 0.5], ["Ge", "4j", 0, 0.2812, 0.5]], "relaxed_in": "r²SCAN", "starting_structure": "a guess, made by putting other elements into a known structure and scaling its cell"}, "values": {"sites": {"La": {"Vzz_1e21_V_per_m2": 2.32, "asymmetry": 0.13, "isotope": "139La", "quadrupole_coupling_size_MHz": 11.6, "highest_NQR_line_MHz": 2.48}, "Cu": {"Vzz_1e21_V_per_m2": -1.1, "asymmetry": 0.01, "Vzz_axis": "along b (towards a neighbouring Ge)", "isotope": "63Cu", "quadrupole_coupling_size_MHz": 5.84, "highest_NQR_line_MHz": 2.92}, "Ge1": {"Vzz_1e21_V_per_m2": -9.18, "asymmetry": 0.32, "isotope": "73Ge", "quadrupole_coupling_size_MHz": 43.5, "highest_NQR_line_MHz": 7.19}, "Ge2": {"Vzz_1e21_V_per_m2": -8.81, "asymmetry": 0.92, "isotope": "73Ge", "quadrupole_coupling_size_MHz": 41.8, "highest_NQR_line_MHz": 6.45}, "Ge3": {"Vzz_1e21_V_per_m2": 10.6, "asymmetry": 0.44, "isotope": "73Ge", "quadrupole_coupling_size_MHz": 50.2, "highest_NQR_line_MHz": 8.23}}}, "ground_state": {"method": "r²SCAN", "program": "dft", "energy_above_hull_meV_per_atom": 58, "magnetic_order": "none"}, "notes_on_the_results": {"notes": ["By Löwdin's projections, Cu's d orbitals hold 9.68 electrons, and dxy + dx²−y² − (dxz + dyz)/2 − dz² is −0.03, with z along the axis of Vzz. These counts move charge from anions to cations, so they compare only between sites with like neighbours, and to about 0.03 electron. A positive imbalance makes Vzz more positive, but uneven p orbitals, which aren't counted, often outweigh it.", "At La, Ge1, Ge2 and Ge3, a coarser mesh of k-points may change the gradient by up to a quarter, or by 0.04 × 10²¹ V/m² where it is small.", "Where the asymmetry is near 1, Vzz's sign and axis say little.", "The remaining notes are on the crystal's structure and ground state.", "Another structure of this formula, one from Alexandria in space group P2/m, lies 11 meV per atom below the crystal."]}, "run_times": {"this_property": ["r²SCAN single point with electric field gradients, 2 runs (10 atoms): 19 s (900 k-points) and 51 s (1,920 k-points) on 16 vCPUs (Intel Xeon).", "r²SCAN single point (10 atoms, 480 k-points): 57 s on 4 vCPUs (Intel Xeon).", "Together these used 22 vCPU-minutes."]}}